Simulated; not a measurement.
{"formula": "Au2CuIn", "space_group": "Pmmn", "property": "relaxed structure and formation energy", "method": {"name": "r²SCAN", "program": "dft", "known_error": "On alloys and other crystals with few anions or none in our tests, it missed measured formation enthalpies by 0.05 eV per atom and volumes by 1.5% on average. Its competing phases and elements may have used any of our builds. Put on one zero, their energies agreed within 0.13 meV per atom in nine of ten, but about one magnetic run in fifty ended in another state."}, "notes": ["A learned potential took the relaxation's first steps, and DFT finished it. No distortion of lower symmetry was looked for, except any that an order of spins or orbitals brings, so the crystal may be unstable against one.", "The values with spin–orbit coupling rest on a further run, with no atom moved. All the others leave it out.", "The hull is built from a list of measured and predicted phases of these elements, in the same method. Most of those were relaxed by a learned potential and then loosely by DFT, which in a few left the potential's cell as it was.", "In our tests the cohesive energies of 22 transition metals missed by 0.4 eV per atom on average, and a compound carries its elements' errors in proportion.", "The states at the Fermi level are averaged over about 0.1 eV.", "The formation energy is relative to fcc Au, fcc Cu and tetragonal In."], "structure": {"origin_choice": 2, "cell": {"a": 4.637, "b": 5.847, "c": 5.002}, "sites": [["Au", "4e", 0.25, 0.5001, 0.1812], ["Cu", "2a", 0.25, 0.25, 0.6964], ["In", "2b", 0.25, 0.75, 0.6659]], "relaxed_in": "r²SCAN", "before_relaxation": {"source": "a calculated one from the Alexandria database", "space_group": "Pmmn", "origin_choice": 2, "cell": {"a": 4.664, "b": 5.756, "c": 5.273}, "sites": [["Au", "4e", 0.25, 0.5009, 0.1763], ["Cu", "2a", 0.25, 0.25, 0.7045], ["In", "2b", 0.25, 0.75, 0.6527]]}}, "values": {"formation_energy_eV_per_atom": -0.118, "energy_above_hull_meV_per_atom": 50, "cohesive_energy_eV_per_atom": 3.4, "band_gap_eV": 0.0, "states_at_fermi_level_per_eV_per_atom": 0.33, "unenhanced_sommerfeld_coefficient_mJ_per_K2_per_mol_of_atoms": 0.77, "density_g_per_cm3": 14.01, "volume_Å3_per_atom": 16.95, "magnetic_order": "none", "formation_energy_with_spin_orbit_eV_per_atom": -0.124, "band_gap_with_spin_orbit_eV": 0.0, "states_at_fermi_level_with_spin_orbit_per_eV_per_atom": 0.33, "dimensions_of_bonding": 3, "is_polar": false, "nearest_neighbours_Å": {"Au–Cu": 2.81, "Au–In": 2.83}, "neighbours": {"Au": "4 Cu (2 at 2.81, 1 at 2.83 and 1 at 2.96 Å), 4 In (1 at 2.83, 2 at 2.85 and 1 at 2.96 Å) and 4 Au (2 at 2.92 and 2 at 2.94 Å) [anticuboctahedron]", "Cu": "8 Au (4 at 2.81, 2 at 2.83 and 2 at 2.96 Å) and 4 In (2 at 2.93 and 2 at 2.94 Å) [anticuboctahedron]", "In": "8 Au (2 at 2.83, 4 at 2.85 and 2 at 2.96 Å) and 4 Cu (2 at 2.93 and 2 at 2.94 Å) [anticuboctahedron]"}, "lowest_mixture_of_other_formulas": [{"formula": "CuAu", "space_group": "P4/mmm", "share_of_atoms": 0.5, "formation_energy_eV_per_atom": -0.055, "structure_is_from": "the Materials Project"}, {"formula": "AuIn", "space_group": "Cmcm", "share_of_atoms": 0.5, "formation_energy_eV_per_atom": -0.28, "structure_is_from": "our own calculations"}], "energy_above_that_mixture_meV_per_atom": 50}, "notes_on_the_results": {"notes": ["Another structure of this formula, one built by analogy with a form of Au₂CuAl, in space group Fm-3m, lies 22 meV per atom above the crystal.", "No lower state came from starting with parallel spins."]}, "run_times": {"relaxation_and_ground_state": ["The learned potential PET-MAD, first guess at the structure, which DFT may not use (8 atoms): 9 s on 4 vCPUs (AMD EPYC).", "r²SCAN single point, 5 runs (8 atoms): from 13 s (72 k-points, spin-polarised) to 33 s (630 k-points) on 4 vCPUs (Intel Xeon), summing to 1.8 min.", "r²SCAN relaxation, 2 runs (8 atoms): 7 s (300 k-points, 6 steps) and 18 s (630 k-points, 5 steps) on 16 vCPUs.", "r²SCAN single point with band energies (8 atoms, 336 k-points, bands at 270 k-points): 6 s on 16 vCPUs (AMD EPYC).", "r²SCAN single point with density of states (8 atoms, 180 k-points, 1,440-point k-mesh for the density of states): 11 s on 16 vCPUs (Intel Xeon).", "r²SCAN+SOC single point with density of states (8 atoms, 180 k-points, 1,440-point k-mesh for the density of states): 39 s on 16 vCPUs (Intel Xeon).", "Together these used 30 vCPU-minutes."]}}